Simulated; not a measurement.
{"formula": "Ti2Nb2Mo3", "space_group": "C2/m", "property": "optical response and colour of a metal", "method": {"name": "r²SCAN", "program": "dft", "known_error": "In our tests on 21 metals, its reflectance near 633 nm missed the measured one by 4 percentage points in the median, but by 19 to 28 in copper, TiN and AuAl₂, and in an earlier test by 38 in VN."}, "notes": ["The spectrum is that of independent particles, without local fields or spin–orbit coupling. The free electrons' damping isn't calculated, but taken as 0.1 eV. The transitions between bands are smeared by 0.1 eV, and their lifetimes, which would smooth peaks and dips, are left out.", "A reflectance is a flat surface's at normal incidence, and the colour is that of its mirror reflection in daylight. They and ε are means over polarisations. The film is free-standing and has that mean ε, and the sunlight is AM1.5G. The sphere is far smaller than the wavelength, and a value for a range is a mean over photon energy.", "The lowest plasmon is taken as the first energy at which ε₁ rises through zero with an ε₂ under 2, or under 5 if that zero is sharp. The strongest peak of energy loss can lie far higher. Over 8 eV ε₁ often grazes zero, so the plasmon can be many eV wide, and another zero could have counted. Its energy hasn't been tested against measurement."], "values": {"unscreened_plasma_energy_of_free_electrons_eV": 4.77, "least_unscreened_plasma_energy_over_polarisations_eV": 4.27, "polarisation_of_plasmon_and_onset": "in the direction in which the crystal conducts best", "lowest_plasmon_eV": 10.63, "interband_onset_eV": null, "reflectance_percent": {"450 nm": 57, "550 nm": 59, "633 nm": 62, "650 nm": 62}, "permittivity_at_633_nm": {"ε1": -4.3, "ε2": 28}, "interband_ε2": {"0.5 eV": 114, "0.75 eV": 77, "1 eV": 55, "1.25 eV": 40, "1.5 eV": 36, "2 eV": 27, "3 eV": 21, "5 eV": 15}, "plasmonic_quality_−ε1/ε2_at_633_nm": 0.16, "colour_CIELAB": {"L*": 81, "a*": 1, "b*": 2, "C*": 2}, "sunlight_absorbed_by_an_opaque_piece_percent": 34, "daylight_through_a_10_nm_film_percent": 16, "width_of_hyperbolic_range_eV": 0.0, "absorption_of_a_small_sphere_in_water_um2_per_um3": {"400 to 700 nm": 11, "700 to 1350 nm": 3.5}, "mean_interband_ε2_from_800_to_2500_nm": 60}, "structure": {"cell": {"a": 9.791, "b": 4.422, "c": 5.353, "beta": 96.62}, "sites": [["Ti", "4i", 0.4257, 0, 0.7199], ["Nb", "4i", 0.279, 0, 0.1617], ["Mo", "2a", 0, 0, 0], ["Mo", "4i", 0.1361, 0, 0.5794]], "relaxed_in": "r²SCAN", "starting_structure": "a calculated one from the Alexandria database"}, "ground_state": {"method": "r²SCAN", "program": "dft", "energy_above_hull_meV_per_atom": 4, "magnetic_order": "none"}, "notes_on_the_results": {"notes": ["The free electrons' plasma energy is 4.77 eV (5.2 at 35° from c, 4.8 at 41° from a and 4.3 along b). The plasmon is given for light polarised in the direction in which the crystal conducts best. That polarisation's ε₁ first rises through zero at 3.15 eV, but with an ε₂ of 20 that is too damped to count as a plasmon. The lowest zero that is sharp, or has little loss, is the plasmon at 10.63 eV.", "For light polarised in the direction in which the crystal conducts best, the ε₂ of the transitions between bands is already over 1 at 0.3 eV, the lowest energy that is looked at, so no onset is given. A clear window, in which it stays under 1 just above the plasmon, is looked for only where the plasmon lies under 5 eV.", "At 633 nm, depending on the polarisation, the reflectance runs from 60 to 63%, a contrast of 3 points.", "The absorption of a small sphere of it in water has no strong, clear peak between 0.5 and 5 eV, but rises to 27 μm² per μm³ by 5 eV. The sphere's plasmon needs ε₁ near −3.5 and a small ε₂.", "From 3.09 eV to 3.75 eV, ε₁ is negative for one polarisation and positive for another, and that is the widest of several such stretches. But to count as hyperbolic it has to be larger in size than ε₂ in both, and no such range is 0.05 eV wide. Within that stretch it comes nearest at 3.50 eV, where ε is −0.51 + 19i at 25° from c and 0.51 + 20i at 31° from a."]}, "run_times": {"this_property": ["r²SCAN single point with independent-particle optics (7 atoms, 512 k-points, 256-point k-mesh for the optics, 117 bands, k·p interpolation between the k-points): 2.1 min on 4 vCPUs (AMD EPYC)."]}}